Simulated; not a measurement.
{"formula": "CaMoO4", "space_group": "I4_1/a", "property": "point defect", "of": {"defect": "interstitial Ca"}, "method": {"name": "HSE06 supercell at one k-point, with the atoms relaxed from where r²SCAN left them after a search in PBEsol, and corrected for its size, with r²SCAN's changes of energy in a larger supercell of 144 atoms", "program": "VASP 6.6.1, with our DFT code for the band gap and the permittivities, and pydefect 0.10.1 for the correction", "known_error": "This sort of defect wasn't checked systematically, but donors' levels deeper than 0.1 eV were 0.3 eV from measured ones on average, and anion vacancies' 0.5 eV; those tests had no larger supercell and no relaxation in the hybrid."}, "notes": ["Charges from +2 to −2 were calculated, in a supercell of 60 atoms whose images lie 10.0 Å apart. There, at one mean-value k-point, away from Γ, VASP relaxed 22 defect structures with PBEsol, and then, with r²SCAN, the best at each charge that the defect held. A relaxation stops, often at its first step in the second functional, once it is predicted to gain under 4 meV more in the first or 8 meV in the second, and that gain is counted. One that runs out of steps may have up to 50 meV left. The size correction (after Kumagai and Oba) uses a static permittivity of 9.5 to 11.6 by axis.", "Only its likeliest places were calculated, so a lower one may have been missed.", "The remaining notes are on the crystal's structure and ground state.", "In a wide-gap oxide of Ti, V, Nb, Ta, Mo or W, the gap in r²SCAN is typically 0 to 15% below the measured edge of absorption, by our tests."], "caution": "Some of these results are doubtful; see the notes after them.", "values": {"stable_charges": null, "transition_levels": null}, "structure": {"origin_choice": 2, "cell": {"a": 5.226, "c": 11.382}, "sites": [["Ca", "4a", 0, 0.25, 0.125], ["Mo", "4b", 0, 0.25, 0.625], ["O", "16f", 0.1505, 0.0075, 0.7098]], "relaxed_in": "r²SCAN", "starting_structure": "a measured one from the Crystallography Open Database"}, "ground_state": {"method": "r²SCAN", "program": "our DFT code", "energy_above_hull_meV_per_atom": 0, "magnetic_order": "none"}, "notes_on_the_results": {"notes": ["VASP then relaxed the perfect cell and five of the defect's structures in HSE06, on the same lattice. The perfect cell's atoms moved by up to 0.02 Å, which gained 0.24 eV, and the defect's structures were given the same moves beforehand. The valence-band top is the perfect cell's highest level, moved by r²SCAN's step from its k-point to the true top. The gap of 5.06 eV is HSE06's by our DFT code on r²SCAN's structure, plus the 0.18 eV by which relaxing widened it at the cell's k-point.", "With r²SCAN, VASP also relaxed the states that are stable or nearly so in a larger supercell, of 144 atoms whose images lie 12.5 Å apart, and corrected them likewise. That changed their energies by −0.30 eV at +2, −0.19 eV at +1, −0.10 eV at 0 and −0.07 eV at −1. HSE06 wasn't run in that cell, and its energies at those charges are given the same changes. A still larger cell might move a level by up to as much again, either way.", "Its levels in HSE06 aren't settled, since not every run finished soundly.", "Counting from the valence-band top, the study from r²SCAN's energies, in HSE06's gap of 4.88 eV on r²SCAN's structure, has (+2/+1) at 3.45 eV; (+1/0) at 4.12 eV; (0/−1) at 4.38 eV. Not all of that study's levels are settled.", "These further numbers aren't settled. By HSE06's own states, at +2, +1 and −1, (+2/+1) lies 1.61 eV below the conduction-band bottom, and (+1/−1) lies 0.83 eV below the conduction-band bottom.", "The remaining notes are on the crystal's structure and ground state.", "Learned potentials relaxed some other structures of this formula and put them higher, and DFT didn't calculate them, so one may still be lower."]}, "run_times": {"this_property": ["Our DFT code, r²SCAN single point (12 atoms, 75 k-points): 8 s on 4 vCPUs (AMD EPYC).", "Our DFT code, HSE06 single point with band energies (12 atoms, 32 k-points, bands at 2 k-points): 21 s on 16 vCPUs (AMD EPYC).", "Our DFT code, r²SCAN single point with band energies (12 atoms, 128 k-points, bands at 4 k-points): 6 s on 4 vCPUs (AMD EPYC).", "Our DFT code, r²SCAN DFPT Γ-point phonons, permittivity and Born charges with their ground state (12 atoms, 75 k-points, further k-points of its own for the field's response): 16 s on 16 vCPUs (AMD EPYC).", "pydefect, finite-size charge corrections, 27 runs: 2 to 4 s each on 4 vCPUs, summing to 65 s.", "Its runs, timed or not, include those on the perfect crystal, and the semilocal search for the defect's structures."]}}